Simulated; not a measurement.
{"formula": "Rb2NaCmF6", "space_group": "I4/m", "property": "relaxed structure and formation energy", "method": {"name": "r²SCAN", "program": "dft", "known_error": "On compounds of Pa to Cm in our tests, with or without rVV10, it missed over 50 measured formation enthalpies by 0.07 to 0.08 eV per atom and 147 volumes by 2.2% on average."}, "notes": ["DFT took every step of the relaxation. No distortion of lower symmetry was looked for, except any that an order of spins or orbitals brings, so the crystal may be unstable against one.", "The values with spin–orbit coupling rest on a further run, with no atom moved and the spins started along c. All the others leave it out. With Pa to Cm we haven't tested the coupling's effect on the formation energy against measurement, and it can differ much between functionals and between programs.", "The hull is built from a list of measured and predicted phases of these elements, in the same method. Most of those were relaxed by a learned potential and then loosely by DFT, which in a few left the potential's cell as it was.", "In our tests the cohesive energies of Th to Cm missed by up to 1 eV per atom.", "The density takes Cm's mass number as 247.", "A label such as F1 counts that element's sites, in the structure's order.", "Nearly all the compounds of Cm from which the hull is built are copies of like elements' compounds, so a missing competing phase is likelier than usual.", "Curium has no stable isotope, so this crystal is radioactive.", "The gap of a halide in r²SCAN is typically 25 to 35% too narrow, by our tests.", "With spin–orbit coupling a gap in r²SCAN is usually too narrow, so it needn't be nearer the real one than the gap without.", "r²SCAN can choose the wrong magnetic order, or give one to a crystal that really has none."], "caution": "Some of these results are doubtful; see the notes after them.", "values": {"formation_energy_eV_per_atom": -3.442, "energy_above_hull_meV_per_atom": 40, "cohesive_energy_eV_per_atom": 4.61, "band_gap_eV": 4.41, "gap_is_direct": true, "least_direct_gap_eV": 4.41, "density_g_per_cm3": 5.09, "volume_Å3_per_atom": 18.1, "magnetic_order": "ferromagnetic", "kind_of_order_is_decided_in_this_method": false, "net_moment_μB_per_formula_unit": 7.0, "formation_energy_with_spin_orbit_eV_per_atom": -3.433, "band_gap_with_spin_orbit_eV": 3.62, "dimensions_of_bonding": 3, "is_polar": false, "nearest_neighbours_Å": {"Cm–F": 2.26, "Na–F": 2.28, "Rb–F": 2.89}, "neighbours": {"Rb": "12 F (4 at 2.89, 4 at 3.15 and 4 at 3.52 Å) [distorted RbF₁₂ cuboctahedron]", "Na": "6 F (4 at 2.28 and 2 at 2.29 Å) [NaF₆ octahedron]", "Cm": "6 F (4 at 2.26 and 2 at 2.27 Å) [CmF₆ octahedron]", "F1": "1 Cm at 2.27 Å, 1 Na at 2.29 Å and 4 Rb at 3.15 Å", "F2": "1 Cm at 2.26 Å, 1 Na at 2.28 Å and 4 Rb (2 at 2.89 and 2 at 3.52 Å)"}, "shortest_distances_of_other_pairs_Å": {"Rb–Na": 3.89, "Rb–Cm": 3.89}, "lowest_mixture_of_other_formulas": [{"formula": "Rb2CmF5", "space_group": "Pnma", "share_of_atoms": 0.8, "formation_energy_eV_per_atom": -3.615, "structure_is_by_analogy": true}, {"formula": "NaF", "space_group": "Fm-3m", "share_of_atoms": 0.2, "formation_energy_eV_per_atom": -2.951, "structure_is_from": "the Materials Project"}], "energy_above_that_mixture_meV_per_atom": 40}, "structure": {"cell": {"a": 6.299, "c": 9.123}, "sites": [["Rb", "4d", 0, 0.5, 0.25], ["Na", "2a", 0, 0, 0], ["Cm", "2b", 0, 0, 0.5], ["F", "4e", 0, 0, 0.2514], ["F", "8h", 0.2002, 0.3015, 0]], "relaxed_in": "r²SCAN", "before_relaxation": {"source": "a guess, made by putting other elements into another crystal's structure, with its cell estimated from like compounds, by learned potentials and a fit to DFT's volumes", "space_group": "I4/m", "cell": {"a": 6.311, "c": 9.059}, "sites": [["Rb", "4d", 0, 0.5, 0.25], ["Na", "2a", 0, 0, 0], ["Cm", "2b", 0, 0, 0.5], ["F", "4e", 0, 0, 0.2517], ["F", "8h", 0.2024, 0.3069, 0]]}}, "notes_on_the_results": {"notes": ["The lowest orders that were compared lie within 1 meV per magnetic atom of each other, so in this method the crystal would order only below about 10 K, if at all, unless other pairs of spins couple more strongly.", "Through its 6 F, Na shares corners with 6 Cm. Through its 6 F, Cm shares corners with 6 Na. That count leaves out Rb.", "The formation energy is relative to bcc Rb, bcc Na, antiferromagnetic distorted double hcp Cm and F₂ molecules.", "Another structure of this formula, one built by analogy with a form of Rb₂NaSmF₆, in space group Fm-3m, lies 7 meV per atom above the crystal.", "The relaxed crystal is itself among the listed phases, one built by analogy with a form of Rb₂NaHoF₆.", "The magnetic order is undecided, since the lowest states are too close to rank with confidence.", "The band gap is direct, at Γ. Both edges of the gap belong to the majority spin."]}, "run_times": {"relaxation_and_ground_state": ["r²SCAN single point, 6 runs (spin-polarised): from 16 s (10 atoms, 4×4×4 k-mesh) to 71 s (20 atoms, 32 k-points, light settings) on 4 vCPUs (Intel Xeon), summing to 3.2 min.", "r²SCAN single point, 2 runs (20 atoms, spin-polarised): 11 s (100 k-points) and 22 s (32 k-points, light settings) on 16 vCPUs.", "r²SCAN relaxation (10 atoms, 4×4×4 k-mesh, spin-polarised, 6 steps): 33 s on 16 vCPUs (Intel Xeon).", "r²SCAN single point with band energies (10 atoms, 200 k-points, bands at 63 k-points, spin-polarised): 15 s on 16 vCPUs (Intel Xeon).", "r²SCAN single point with band energies, 2 runs (10 atoms, spin-polarised): 21 s (4×4×4 k-mesh, bands at 13 k-points) and 29 s (200 k-points, bands at 11 k-points) on 4 vCPUs (Intel Xeon).", "r²SCAN+SOC single point with band energies, 2 runs (10 atoms, 4×4×4 k-mesh): 21 s (bands at 13 k-points) and 68 s (with a search for the band edges over many further k-points) on 16 vCPUs.", "Together these used 61 vCPU-minutes."]}}